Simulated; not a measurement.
{"formula": "Cs2UAs2O9", "space_group": "Pmmn", "property": "electric field gradients and quadrupole couplings", "method": {"name": "r²SCAN", "program": "dft", "known_error": "In our tests on 74 crystals, 83 quadrupole couplings of various elements lay typically 10% from the measured ones, and within 25% four times in five, though small ones can be far off."}, "notes": ["The gradients are for atoms at rest. Vzz is the tensor's principal value of largest size. A coupling is the size of eQVzz/h, for the isotope's tabulated quadrupole moment Q (Stone, IAEA, INDC(NDS)-0833, 2021). A site's number counts its element's sites in the structure's order. The gradients are calculated with harder PAW data than usual, which can change the gradients at elements other than U by about a tenth.", "Spin–orbit coupling is left out, which can move the gradients at and beside U. In our tests it moved some heavy elements' by next to nothing, and Bi's in Bi₂Se₃ by over half.", "The remaining notes are on the crystal's structure and ground state.", "Where empty 5f levels set the gap, that in r²SCAN can be far narrower than a hybrid functional's, and we haven't tested it against measurement.", "With spin–orbit coupling a gap in r²SCAN is usually too narrow, so it needn't be nearer the real one than the gap without."], "caution": "Some of these results are doubtful; see the notes after them.", "values": {"sites": {"Cs1": {"Vzz_1e21_V_per_m2": 2.36, "asymmetry": 0.72, "isotope": "133Cs", "quadrupole_coupling_size_MHz": 0.195, "highest_NQR_line_MHz": 0.04}, "Cs2": {"Vzz_1e21_V_per_m2": -7.67, "asymmetry": 0.02, "isotope": "133Cs", "quadrupole_coupling_size_MHz": 0.636, "highest_NQR_line_MHz": 0.136}, "U": {"Vzz_1e21_V_per_m2": 95.0, "asymmetry": 0.08, "Vzz_axis": "towards a neighbouring O"}, "As1": {"Vzz_1e21_V_per_m2": 13.2, "asymmetry": 0.81, "isotope": "75As", "quadrupole_coupling_size_MHz": 99.4, "highest_NQR_line_MHz": 54.8}, "As2": {"Vzz_1e21_V_per_m2": 13.6, "asymmetry": 0.82, "isotope": "75As", "quadrupole_coupling_size_MHz": 102, "highest_NQR_line_MHz": 56.4}, "O1": {"Vzz_1e21_V_per_m2": 14.0, "asymmetry": 0.57, "isotope": "17O", "quadrupole_coupling_size_MHz": 8.64, "highest_NQR_line_MHz": 2.46}, "O2": {"Vzz_1e21_V_per_m2": 13.7, "asymmetry": 0.62, "isotope": "17O", "quadrupole_coupling_size_MHz": 8.46, "highest_NQR_line_MHz": 2.38}, "O3": {"Vzz_1e21_V_per_m2": 14.4, "asymmetry": 0.06, "isotope": "17O", "quadrupole_coupling_size_MHz": 8.91, "highest_NQR_line_MHz": 2.67}, "O4": {"Vzz_1e21_V_per_m2": 14.4, "asymmetry": 0.05, "isotope": "17O", "quadrupole_coupling_size_MHz": 8.92, "highest_NQR_line_MHz": 2.67}, "O5": {"Vzz_1e21_V_per_m2": 0.61, "asymmetry": 0.13, "isotope": "17O", "quadrupole_coupling_size_MHz": 0.379, "highest_NQR_line_MHz": 0.113}, "O6": {"Vzz_1e21_V_per_m2": 12.1, "asymmetry": 0.14, "isotope": "17O", "quadrupole_coupling_size_MHz": 7.5, "highest_NQR_line_MHz": 2.24}, "O7": {"Vzz_1e21_V_per_m2": 12.0, "asymmetry": 0.08, "isotope": "17O", "quadrupole_coupling_size_MHz": 7.44, "highest_NQR_line_MHz": 2.23}}}, "structure": {"origin_choice": 2, "cell": {"a": 13.048, "b": 13.325, "c": 6.247}, "sites": [["Cs", "4e", 0.25, 0.0741, 0.4856], ["Cs", "4f", 0.5734, 0.25, 0.4924], ["U", "4c", 0, 0, 0], ["As", "4e", 0.25, 0.6293, 0.9999], ["As", "4f", 0.1263, 0.25, 0.9918], ["O", "2a", 0.25, 0.25, 0.1118], ["O", "2b", 0.25, 0.75, 0.119], ["O", "4e", 0.25, 0.633, 0.7383], ["O", "4f", 0.1312, 0.25, 0.7305], ["O", "8g", 0.0526, 0.0144, 0.7368], ["O", "8g", 0.0713, 0.149, 0.1093], ["O", "8g", 0.1453, 0.5791, 0.1183]], "relaxed_in": "r²SCAN", "starting_structure": "a measured one from the Crystallography Open Database"}, "ground_state": {"method": "r²SCAN", "program": "dft", "energy_above_hull_meV_per_atom": 0, "magnetic_order": "none"}, "notes_on_the_results": {"notes": ["Among the atoms of U, Vzz lies along 4 different directions.", "Where the asymmetry is near 1, Vzz's sign and axis say little.", "The remaining notes are on the crystal's structure and ground state.", "The ground state's band edges weren't searched for again with spin–orbit coupling, so its gap with that may be too wide."]}, "run_times": {"this_property": ["r²SCAN single point with electric field gradients (56 atoms, 32 k-points, 800 eV cutoff): 3.7 min on 16 vCPUs (AMD EPYC)."]}}